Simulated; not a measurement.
{"formula": "WMoTe2Se2", "space_group": "P-6m2", "property": "point defect", "of": {"defect": "N on Se's site"}, "method": {"name": "HSE06 supercell at one k-point, with the atoms held where r²SCAN+rVV10 left them after a search in PBEsol, and corrected for its size", "program": "VASP 6.6.1, with our DFT code for the band gap and the permittivities, and pydefect 0.10.1 for the correction"}, "notes": ["Charges from +1 to −1 were calculated, in a supercell of 54 atoms whose images lie 10.2 Å apart. There, at one mean-value k-point, away from Γ, VASP relaxed eight defect structures with PBEsol, and then, with r²SCAN+rVV10, the best at each charge that the defect held. A relaxation stops, often at its first step in the second functional, once it is predicted to gain under 4 meV more in the first or 8 meV in the second, and that gain is counted. One that runs out of steps may have up to 50 meV left. The size correction (after Kumagai and Oba) uses a static permittivity of 7.5 to 18.2 by axis.", "Only the nearest neighbours are listed, so longer bonds may be left out.", "The remaining notes are on the crystal's structure and ground state.", "Without spin–orbit coupling, a narrow gap in r²SCAN+rVV10 of a compound of Sb, Te, Hg or Tl can be too wide as well as too narrow.", "With spin–orbit coupling a gap in r²SCAN+rVV10 is usually too narrow, so it needn't be nearer the real one than the gap without."], "caution": "Some of these results are doubtful; see the notes after them.", "structure": {"cell": {"a": 3.412, "c": 13.708}, "sites": [["W", "1a", 0, 0, 0], ["Mo", "1d", "1/3", "2/3", 0.5], ["Te", "2g", 0, 0, 0.3655], ["Se", "2h", "1/3", "2/3", 0.1187]], "relaxed_in": "r²SCAN+rVV10", "starting_structure": "a calculated one from the Alexandria database"}, "values": {"host_band_gap_eV": 1.06, "stable_charges": [0, -1], "transition_levels": [{"charges": "0/-1", "above_valence_band_eV": null, "below_conduction_band_eV": null}]}, "ground_state": {"method": "r²SCAN+rVV10", "program": "our DFT code", "energy_above_hull_meV_per_atom": 35, "magnetic_order": "none"}, "notes_on_the_results": {"notes": ["VASP then ran HSE06 on two of the defect's structures and on the perfect cell, with the atoms held. Those are the states that were stable in r²SCAN or might become so, and the hybrid hasn't tested any other charge. The valence-band top is the perfect cell's highest level, moved by r²SCAN's step from its k-point to the true top, and the gap of 1.1 eV is HSE06's by our DFT code. These values leave out spin–orbit coupling, which narrows the ground state's gap by 0.13 eV.", "A carrier is widely spread in the hybrid. In so small a cell its exchange with itself and the size correction then make its level too deep, so that isn't settled. In our tests such acceptors came out 0.15 to 0.35 eV deeper than measured.", "As the Fermi level rises through the gap, the defect's charge goes from 0 to −1. (0/−1) isn't settled, and came out 0.50 eV above the valence-band top and 0.55 eV below the conduction-band bottom. No positive state was found to be stable in the gap.", "Counting from the valence-band top, the study from r²SCAN+rVV10's energies, in the same gap, has (0/−1) shallow, about 0.074 eV from the valence-band top by a hydrogen-like model.", "At a charge of −1, it has 3 W at 2.03 Å, where Se had 3 W at 2.56 Å, and lies 0.7 Å off the site. At a charge of 0, with one unpaired electron and 68% of the atoms' spin on three W and one N, it has 3 W at 2.03 Å, where Se had 3 W at 2.56 Å, and lies 0.7 Å off the site.", "At a charge of 0 a carrier has a wide orbital, which in so small a cell gains up to 0.11 eV too much by exchange with itself, so it may be bound that much less."], "on_the_method": {"known_error": "Only two deep acceptors' levels were checked, which were 0.06 and 0.13 eV deeper than measured."}}, "run_times": {"this_property": ["Our DFT code, r²SCAN single point, 2 runs (6 atoms): 8 s (98 k-points) and 11 s (363 k-points) on 4 vCPUs (AMD EPYC).", "Our DFT code, r²SCAN single point with band energies, 2 runs (6 atoms, 243 k-points): 10 s (bands at 18 k-points) and 21 s (bands at 98 k-points) on 4 vCPUs (AMD EPYC).", "Our DFT code, HSE06 single point with band energies (6 atoms, 128 k-points, bands at 3 k-points): 1.7 min on 16 vCPUs (Intel Xeon).", "Our DFT code, HSE06 single point (6 atoms, 128 k-points): 29 s on 16 vCPUs (AMD EPYC).", "Our DFT code, r²SCAN single point with band energies (6 atoms, 243 k-points, bands at 4 k-points): 10 s on 4 vCPUs (Intel Xeon).", "Our DFT code, r²SCAN DFPT Γ-point phonons, permittivity and Born charges with their ground state (6 atoms, 363 k-points, further k-points of its own for the field's response): 38 s on 16 vCPUs (AMD EPYC).", "pydefect, finite-size charge corrections, 8 runs: 2 s each on 4 vCPUs (AMD EPYC), summing to 16 s.", "Its runs, timed or not, include those on the perfect crystal, and the semilocal search for the defect's structures."]}}